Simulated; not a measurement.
{"formula": "Cu5Au", "space_group": "Amm2", "property": "optical response and colour of a metal", "method": {"name": "r²SCAN", "program": "dft", "known_error": "In our tests on 21 metals, its reflectance near 633 nm missed the measured one by 4 percentage points in the median, but by 19 to 28 in copper, TiN and AuAl₂, and in an earlier test by 38 in VN."}, "notes": ["The spectrum is that of independent particles, without local fields or spin–orbit coupling. The free electrons' damping isn't calculated, but taken as 0.1 eV. The transitions between bands are smeared by 0.1 eV, and their lifetimes, which would smooth peaks and dips, are left out.", "A reflectance is a flat surface's at normal incidence, and the colour is that of its mirror reflection in daylight. They and ε are means over polarisations. The film is free-standing and has that mean ε, and the sunlight is AM1.5G. The sphere is far smaller than the wavelength, and a value for a range is a mean over photon energy.", "r²SCAN puts the filled d bands of Cu too high, so any transitions from them begin too low, in a true metal by some tenths of an eV.", "The lowest plasmon is taken as the first energy at which ε₁ rises through zero with an ε₂ under 2, or under 5 if that zero is sharp."], "caution": "The crystal's structure or ground state is in some doubt; see the notes after the results.", "values": {"unscreened_plasma_energy_of_free_electrons_eV": 7.85, "least_unscreened_plasma_energy_over_polarisations_eV": 7.28, "polarisation_of_plasmon_and_onset": "along a", "lowest_plasmon_eV": null, "interband_onset_eV": null, "reflectance_percent": {"450 nm": 60, "550 nm": 67, "633 nm": 68, "650 nm": 68}, "permittivity_at_633_nm": {"ε1": -12, "ε2": 14}, "interband_ε2": {"0.5 eV": 68, "0.75 eV": 18, "1 eV": 6.6, "1.25 eV": 4.1, "1.5 eV": 5.7, "2 eV": 13, "3 eV": 7.5, "5 eV": 5.3}, "plasmonic_quality_−ε1/ε2_at_633_nm": 0.82, "colour_CIELAB": {"L*": 85, "a*": -1, "b*": 6, "C*": 6}, "sunlight_absorbed_by_an_opaque_piece_percent": 23, "daylight_through_a_10_nm_film_percent": 31, "width_of_hyperbolic_range_eV": 0.0, "absorption_of_a_small_sphere_in_water_um2_per_um3": {"400 to 700 nm": 23, "700 to 1350 nm": 3.4}, "mean_interband_ε2_from_800_to_2500_nm": 14}, "structure": {"cell": {"a": 4.24, "b": 2.662, "c": 13.414}, "sites": [["Cu", "2a", 0, 0, 0], ["Cu", "2a", 0, 0, 0.319], ["Cu", "2a", 0, 0, 0.6591], ["Cu", "2b", 0.5, 0, 0.2063], ["Cu", "2b", 0.5, 0, 0.552], ["Au", "2b", 0.5, 0, 0.8804]], "relaxed_in": "r²SCAN", "starting_structure": "a calculated one from the Alexandria database"}, "ground_state": {"method": "r²SCAN", "program": "dft", "energy_above_hull_meV_per_atom": 49, "magnetic_order": "none"}, "notes_on_the_results": {"notes": ["The free electrons' plasma energy is 7.85 eV (8.4 along a, 7.3 along b and 7.9 along c). The plasmon is given for light polarised along a, where the crystal conducts best. That polarisation's ε₁ first rises through zero at 7.00 eV, but with an ε₂ of 3.1 that is too damped to count as a plasmon. With such a loss a zero counts only if its width is under a fifth of its energy, and this one's width is more than that energy. That polarisation has no plasmon up to 23 eV.", "Up to 8 eV, the mean ε₂ of the transitions between bands has a local peak of 14 at 1.9 eV. For light polarised along a, the ε₂ of the transitions between bands is already over 1 at 0.3 eV, the lowest energy that is looked at, so no onset is given.", "At 633 nm, depending on the polarisation, it reflects 66% along a, 71% along b and 68% along c, a contrast of 4 points by the unrounded values.", "The absorption of a small sphere of it in water has no strong, clear peak between 0.5 and 5 eV, but rises to 86 μm² per μm³ by 5 eV. The sphere's plasmon needs ε₁ near −3.5 and a small ε₂.", "From 7.01 eV to 7.33 eV, ε₁ is negative for one polarisation and positive for another. But to count as hyperbolic it has to be larger in size than ε₂ in both, and no such range is 0.05 eV wide. Within that stretch it comes nearest at 7.13 eV, where ε is 0.10 + 3.1i along a, −0.09 + 3.0i along b and 0.06 + 2.7i along c.", "The remaining notes are on the crystal's structure and ground state.", "Another structure of this formula, one from Alexandria in space group Cmmm, lies 40 meV per atom below the crystal."]}, "run_times": {"this_property": ["r²SCAN single point with independent-particle optics (6 atoms, 800 k-points, 400-point k-mesh for the optics, 85 bands, k·p interpolation between the k-points): 2.5 min on 4 vCPUs (Intel Xeon)."]}}